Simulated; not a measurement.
{"formula": "ZnGaAlO4", "space_group": "Imma", "property": "pair of antisites", "of": {"defect": "Al and Ga on each other's sites", "charge": 0}, "method": {"name": "r²SCAN supercell, relaxed in a fixed cell", "program": "dft", "known_error": "It wasn't checked against measurement; in our tests larger cells changed it by up to 0.52 eV, and may change it by more where the two atoms aren't neighbours or leave their sites."}, "notes": ["Two nearby atoms of unlike elements, from among Al, Ga and Zn, were exchanged in a supercell of 84 atoms that repeats every 10.0 Å, and all atoms were relaxed in the fixed cell.", "Only the neutral defect was calculated, though in a crystal with a gap a charged one may cost less.", "The remaining notes are on the crystal's structure and ground state.", "The gap in r²SCAN is typically 20 to 30% too narrow, by our tests."], "caution": "Some of these results are doubtful; see the notes after them.", "structure": {"cell": {"a": 5.76, "b": 5.835, "c": 8.22}, "sites": [["Zn", "4e", 0, 0.25, 0.6266], ["Ga", "4a", 0, 0, 0], ["Al", "4c", 0.25, 0.25, 0.25], ["O", "8h", 0, 0.0309, 0.2414], ["O", "8i", 0.2298, 0.25, 0.0176]], "relaxed_in": "r²SCAN", "starting_structure": "a calculated one from the Alexandria database"}, "values": {"energy_to_exchange_two_nearby_atoms_eV": -0.05}, "ground_state": {"method": "r²SCAN", "program": "dft", "energy_above_hull_meV_per_atom": 8, "magnetic_order": "none"}, "notes_on_the_results": {"notes": ["The cheapest pair is Al–Ga (2.90 Å), whose exchange takes −0.05 eV. Since that is below zero, the crystal is lower with some atoms exchanged than in this order.", "The mean distance to the atoms that were nearest to each site goes from 1.92 to 1.99 Å with Ga on Al's site (6 O) and from 1.98 to 1.92 Å with Al on Ga's site (6 O).", "The crystal's gap in r²SCAN is 3.93 eV, and the swap leaves no level deep in it, and no free electrons or holes.", "A learned potential (PET-OMat) gave DFT its first guesses, and found no other low minimum by pushing the atoms around this pair, leaving aside any in which it goes back. Also relaxed: Ga–Zn (3.39 Å), 0.68 eV higher. A further pair was relaxed only with that potential, which puts Al–Zn (3.41 Å) higher, though it can misrank them."]}, "run_times": {"this_property": ["The learned potential PET-OMat, relaxations of a supercell with an antisite pair (84 atoms, 3 defect positions): 47 s on 16 vCPUs (Intel Xeon).", "r²SCAN relaxation in a fixed cell, 3 runs (84 atoms, 8 k-points, 4 steps): 25 to 30 s each on 16 vCPUs (AMD EPYC), summing to 80 s.", "r²SCAN single point, 5 runs (84 atoms): from 33 s (8 k-points, spin-polarised) to 54 s (3×3×3 k-mesh) on 16 vCPUs (AMD EPYC), summing to 3.3 min.", "r²SCAN single point, 2 runs (14 atoms): 6 s (162 k-points) and 8 s (48 k-points) on 4 vCPUs.", "Together these used 88 vCPU-minutes.", "Its runs, timed or not, include those on the perfect crystal."]}}